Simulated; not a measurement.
{"formula": "Tl2CeNp2S6", "space_group": "C2/m", "property": "a calculation that gave no result", "of": {"calculation": "a fit to the energies of spin orders", "settings": {"transition": "Curie"}}, "method": {"name": "a fit to the energies of spin orders, for the crystal as relaxed in r²SCAN+rVV10", "program": "The DFT code for the ground state"}, "notes": ["The remaining notes are on the crystal's structure and ground state.", "r²SCAN leaves the 4f electron of trivalent Ce at the Fermi level, which can make an insulator a metal. A partly filled 4f shell has several states in r²SCAN, and a calculation can end in one that is up to 0.1 eV per atom above the lowest.", "A partly filled 5f shell has several states in r²SCAN, and a calculation can end in one that is up to 0.1 eV per atom above the lowest, with another gap and another ranking of the magnetic orders.", "The ground state's moments on neptunium are the spins alone, without the orbital moments that spin–orbit coupling brings. The real moments on neptunium, and their order, may be quite different, or they may vanish.", "r²SCAN puts the filled 5f levels of neptunium too high and the empty ones too low, so the real gap may be much wider than r²SCAN's.", "With spin–orbit coupling a gap in r²SCAN+rVV10 is usually too narrow, so it needn't be nearer the real one than the gap without.", "r²SCAN+rVV10 can choose the wrong magnetic order, or give one to a crystal that really has none."], "caution": "The crystal's structure or ground state is in some doubt; see the notes after the results.", "structure": {"cell": {"a": 7.071, "b": 12.246, "c": 7.745, "beta": 107.69}, "sites": [["Tl", "4g", 0, 0.1676, 0], ["Ce", "2c", 0, 0, 0.5], ["Np", "4h", 0, 0.3342, 0.5], ["S", "4i", 0.265, 0, 0.3005], ["S", "8j", 0.2317, 0.168, 0.6982]], "relaxed_in": "r²SCAN+rVV10", "starting_structure": "a calculated one from the Alexandria database"}, "ground_state": {"method": "r²SCAN+rVV10", "program": "dft", "energy_above_hull_meV_per_atom": 67, "magnetic_order": "ferromagnetic", "kind_of_order_is_decided_in_this_method": false}, "notes_on_the_results": {"notes": ["The calculation in r²SCAN+rVV10 gave no ordering temperature. The couplings were to be fitted to the energies of collinear orders. 15 runs were made, in cells of up to 22 atoms, of which 3 are left out, for moments that changed their sizes or directions. The k-meshes have 30 to 63 points. That leaves too few to fix the couplings, so there are no values. Spins that turn over or change size with their order don't follow a Heisenberg model.", "The remaining notes are on the crystal's structure and ground state.", "The magnetic order is undecided, since the lowest states are too close to rank with confidence."]}, "run_times": {"this_calculation": ["r²SCAN+rVV10 single point, 15 runs (spin-polarised): from 45 s (11 atoms, 63 k-points) to 19 min (22 atoms, 30 k-points) on 16 vCPUs (Intel Xeon), summing to 1.8 h.", "r²SCAN+rVV10 single point, with its SCF unconverged (22 atoms, 32 k-points, spin-polarised): 4.1 min on 16 vCPUs (Intel Xeon).", "Together these used 29 vCPU-hours."]}}